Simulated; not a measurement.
{"formula": "Zn2GaSbO6", "space_group": "R3", "property": "Raman spectrum", "method": {"name": "harmonic modes at Γ, from force constants, Born charges and Raman tensors by perturbation theory in r²SCAN, with Placzek's formula for a powder's areas at 532 nm and 300 K, off resonance", "program": "The DFT code, with our own scripts for the modes, their symmetries and their areas", "known_error": "In our tests on 40 insulators, half of 110 measured Raman lines were met within 1.4%, and nine in ten within 7%; the line of largest area was the one that is measured strongest in 8 of 10 crystals (whose spectra we took from memory), and no efficiency was set against a measured one."}, "notes": ["Strongest means of largest area. Widths aren't calculated, and a narrow line may stand taller.", "Only a few kinds of bond are examined in naming a mode's motion, so it may also stretch others.", "Stability away from Γ wasn't calculated.", "The values leave out spin–orbit coupling.", "The remaining notes are on the crystal's structure and ground state.", "The gap of an oxide of Zn, Cd, In or tetravalent Sn in r²SCAN is often half the real one."], "caution": "Some of these results are doubtful; see the notes after them.", "structure": {"cell": {"a": 5.153, "c": 13.606}, "sites": [["Zn", "3a", 0, 0, 0], ["Zn", "3a", 0, 0, 0.4988], ["Ga", "3a", 0, 0, 0.2207], ["Sb", "3a", 0, 0, 0.7173], ["O", "9b", 0.0441, 0.3502, 0.7903], ["O", "9b", 0.0438, 0.6926, 0.2902]], "relaxed_in": "r²SCAN", "starting_structure": "a calculated one from the Alexandria database"}, "values": {"lines_allowed_by_symmetry": 18, "strongest_line_cm-1": 717, "strongest_line_percent_of_area": 60, "strongest_line_efficiency_1e-9_per_cm_per_sr": 200, "total_efficiency_1e-9_per_cm_per_sr": 330, "lines": [{"frequency_cm-1": 112, "symmetry": "A", "area_percent_of_strongest": 2, "kinetic_energy_and_motion": "Zn 82%"}, {"frequency_cm-1": 143, "symmetry": "A", "area_percent_of_strongest": "<1", "kinetic_energy_and_motion": "Zn 70%, O 16%"}, {"frequency_cm-1": 170, "symmetry": "E", "area_percent_of_strongest": 8, "kinetic_energy_and_motion": "Zn 67%, O 29%"}, {"frequency_cm-1": 204, "symmetry": "E", "area_percent_of_strongest": 1, "kinetic_energy_and_motion": "Zn 56%, Ga 22%"}, {"frequency_cm-1": 235, "symmetry": "A", "area_percent_of_strongest": 2, "kinetic_energy_and_motion": "Ga 53%, O 41%"}, {"frequency_cm-1": 237, "symmetry": "E", "area_percent_of_strongest": 3, "kinetic_energy_and_motion": "O 47%, Ga 34%"}, {"frequency_cm-1": 269, "symmetry": "E", "area_percent_of_strongest": "<1", "kinetic_energy_and_motion": "O 72%"}, {"frequency_cm-1": 304, "symmetry": "E", "area_percent_of_strongest": 2, "kinetic_energy_and_motion": "O 44%, Zn 22%, Sb 20%"}, {"frequency_cm-1": 313, "symmetry": "A", "area_percent_of_strongest": 3, "kinetic_energy_and_motion": "Sb 48%, O 26%, Ga 16%"}, {"frequency_cm-1": 420, "symmetry": "E", "area_percent_of_strongest": 4, "kinetic_energy_and_motion": "O 84%"}, {"frequency_cm-1": 421, "symmetry": "A", "area_percent_of_strongest": 3, "kinetic_energy_and_motion": "O 99%"}, {"frequency_cm-1": 466, "symmetry": "A", "area_percent_of_strongest": 22, "kinetic_energy_and_motion": "O 100%"}, {"frequency_cm-1": 495, "symmetry": "E", "area_percent_of_strongest": 4, "kinetic_energy_and_motion": "O 94%; stretches Ga–O and Sb–O"}, {"frequency_cm-1": 537, "symmetry": "A", "area_percent_of_strongest": 6, "kinetic_energy_and_motion": "O 99%"}, {"frequency_cm-1": 549, "symmetry": "E", "area_percent_of_strongest": 2, "kinetic_energy_and_motion": "O 99%; stretches Sb–O"}, {"frequency_cm-1": 611, "symmetry": "A", "area_percent_of_strongest": 1, "kinetic_energy_and_motion": "O 94%; stretches Sb–O"}, {"frequency_cm-1": 666, "symmetry": "E", "area_percent_of_strongest": 2, "kinetic_energy_and_motion": "O 96%; stretches Sb–O and Ga–O"}, {"frequency_cm-1": 717, "symmetry": "A", "area_percent_of_strongest": 100, "kinetic_energy_and_motion": "O 100%; stretches Sb–O and Ga–O"}], "optical_modes_by_where_symmetry_allows_them": {"Raman and infrared": "9A + 9E"}, "mean_electronic_permittivity": 4.26}, "ground_state": {"method": "r²SCAN", "program": "dft", "energy_above_hull_meV_per_atom": 42, "magnetic_order": "none"}, "notes_on_the_results": {"notes": ["In the vibration at 717 cm⁻¹, with the largest move of an atom taken as 0.1 Å, the first-order changes of length include +0.08 to +0.09 Å for Ga–O (1.95 to 2.05 Å long), −0.10 to −0.09 Å for Sb–O (1.97 to 2.02 Å long) and −0.02 to +0.04 Å for Zn–O (1.99 to 2.31 Å long, and changing most at 1.99).", "For the three strongest lines, the sites with at least 15% of the kinetic energy are: O1 (51%) and O2 (49%) in the A line at 717 cm⁻¹; O1 (63%) and O2 (37%) in the A line at 466 cm⁻¹; Zn2 (43%), Zn1 (24%) and O2 (16%) in the E line at 170 cm⁻¹. An element's sites are numbered in the structure's order.", "With a least direct gap of only 2.25 eV in r²SCAN, the Raman strengths are rough, and in our test a gap of 1.2 eV gave ZnO the wrong strongest line. They grow fast as a gap narrows, so any error in the gap shows in them, and a laser of 2.33 eV that is near the real gap, or above it, gives other strengths, by resonance.", "Polar modes are given at their transverse frequencies, with only the Raman area that is scattered within about 15 cm⁻¹ of those. Their longitudinal and oblique waves scatter at other frequencies, up to 725 cm⁻¹, and are left out of the lines, the total and the shares."]}, "run_times": {"this_property": ["r²SCAN DFPT Γ-point phonons, permittivity and Born charges with their ground state (10 atoms, 162 k-points, further k-points of its own for the field's response): 39 s on 16 vCPUs (Intel Xeon).", "r²SCAN DFPT Raman tensors and χ⁽²⁾ with their ground state (10 atoms, 5×5×5 k-mesh, further k-points of its own for the field's response): 2.4 min on 16 vCPUs (Intel Xeon).", "Together these used 49 vCPU-minutes."]}}